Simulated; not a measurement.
{"formula": "DyAlO3", "space_group": "Pnma", "property": "surface energy and band edges", "of": {"face": "(0 1 0)", "terminations": ["DyO, with O at 1.51 Å beneath it as cut", "O, with Al at 0.33 Å beneath it as cut"]}, "method": {"name": "r²SCAN on a slab", "program": "our DFT code"}, "notes": ["The cut breaks 21.8 Dy–O (2.28 to 2.58 Å) and 7.3 Al–O (1.90 Å) bonds per nm², for the two new faces together.", "The slab's two sides differ, so its energy and stress are their means, and any pair of numbers is in the order of the terminations.", "The slab is bare and stoichiometric. A learned potential (PET-OMat) chose its cut.", "The remaining notes are on the crystal's structure and ground state.", "Dy is calculated as trivalent, with its 4f electrons held in the core, so their moment and levels are left out. Its PAW file is pslibrary's, regenerated with an added f projector that was set by agreement with VASP.", "The gap in r²SCAN is usually too narrow, but the 4f levels that are left out, above all Pr's and Tb's, can really lie inside a wide gap, and make the real one narrower still."], "caution": "Some of these results are doubtful; see the notes after them.", "structure": {"cell": {"a": 5.319, "b": 7.371, "c": 5.171}, "sites": [["Dy", "4c", 0.0531, 0.25, 0.4874], ["Al", "4a", 0, 0, 0], ["O", "4c", 0.4786, 0.25, 0.5844], ["O", "8d", 0.207, 0.5446, 0.7069]], "relaxed_in": "r²SCAN", "starting_structure": "a calculated one from the Materials Project", "slab": {"atoms": 60, "thickness_A": 22.1, "surface_cell": {"a": 5.17, "b": 5.32, "gamma": 90.0}}}, "values": {"mean_surface_energy_J_per_m2": null, "ionisation_energy_eV": null, "electron_affinity_eV": null}, "ground_state": {"method": "r²SCAN", "program": "our DFT code", "energy_above_hull_meV_per_atom": 0, "magnetic_order_without_4f_moments": "none"}, "notes_on_the_results": {"notes": ["As cut, the slab has an electric field inside, from a polar cut or from charge that passes between its sides, and it wasn't relaxed. Another termination of this face needn't have one. Such a field tilts a slab's levels, and makes its energy depend on its thickness. So its figures are unreliable, and none is given as a value.", "The remaining notes are on the crystal's structure and ground state.", "Learned potentials relaxed some other structures of this formula and put them higher, and DFT didn't calculate them, so one may still be lower."], "on_the_method": {"known_error": "None applies, since it gives no value."}}, "run_times": {"this_property": ["The learned potential PET-OMat, first guess at the structure, which DFT may not use (20 atoms): 10 s on 4 vCPUs (AMD EPYC).", "The learned potential PET-OMat, screening and relaxations of candidate slabs, 5 runs (at most 128 atoms): from 70 s (1 face) to 5.1 min (12 faces) on 16 vCPUs, summing to 14 min.", "Our DFT code, r²SCAN relaxation in a fixed cell, 6 runs (cell with vacuum): from 20 s (40 atoms, 12 k-points, 5 steps) to 43 s (100 atoms, 8 k-points, 5 steps) on 16 vCPUs (AMD EPYC), summing to 2.7 min.", "Our DFT code, r²SCAN single point, 8 runs: from 10 s (20 atoms, 60 k-points) to 43 s (40 atoms, 12 k-points, cell with vacuum) on 4 vCPUs (AMD EPYC), summing to 3.0 min.", "Our DFT code, r²SCAN single point, 8 runs: from 15 s (60 atoms, 6 k-points, cell with vacuum) to 3.0 min (60 atoms, 121 k-points, cell with vacuum) on 16 vCPUs (AMD EPYC), summing to 5.5 min.", "Our DFT code, r²SCAN single point with band energies, 3 runs (12 k-points, cell with vacuum): from 39 s (60 atoms, bands at 22 k-points) to 89 s (100 atoms, bands at 18 k-points) on 16 vCPUs (AMD EPYC), summing to 3.0 min.", "Our DFT code, r²SCAN single point with band energies, 2 runs (20 atoms, bands at 1 k-point): 8 s (24 k-points) and 8 s (32 k-points) on 4 vCPUs (AMD EPYC).", "Our DFT code, HSE06 single point with band energies (20 atoms, 24 k-points, bands at 4 k-points): 61 s on 16 vCPUs (AMD EPYC).", "Our DFT code, HSE06 single point, 3 runs (6 k-points, cell with vacuum): from 3.4 min (40 atoms) to 25 min (60 atoms) on 16 vCPUs (AMD EPYC), summing to 33 min.", "Together these used 16 vCPU-hours.", "These runs were for 4 cuts of its faces together."]}}